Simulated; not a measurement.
{"formula": "La2Ge2Bi", "space_group": "P4/mbm", "property": "electric field gradients and quadrupole couplings", "method": {"name": "r²SCAN+rVV10", "program": "dft", "known_error": "In our tests on 74 crystals, 83 quadrupole couplings of various elements lay typically 10% from the measured ones, and within 25% four times in five, though small ones can be far off."}, "notes": ["The gradients are for atoms at rest. Vzz is the tensor's principal value of largest size. A coupling is the size of eQVzz/h, for the isotope's tabulated quadrupole moment Q (Stone, IAEA, INDC(NDS)-0833, 2021, and for Bi arXiv:2503.19488). The gradients are calculated with harder PAW data than usual, which can change the gradients at elements other than Bi by about a tenth.", "Spin–orbit coupling is left out, which can move the gradients at and beside Bi. In our tests it moved some heavy elements' by next to nothing, and Bi's in Bi₂Se₃ by over half."], "caution": "Some of these results are doubtful; see the notes after them.", "structure": {"cell": {"a": 7.818, "c": 4.433}, "sites": [["La", "4g", 0.1791, 0.6791, 0], ["Ge", "4h", 0.3857, 0.8857, 0.5], ["Bi", "2b", 0, 0, 0.5]], "relaxed_in": "r²SCAN+rVV10", "starting_structure": "a calculated one from the Alexandria database"}, "values": {"sites": {"La": {"Vzz_1e21_V_per_m2": 10.8, "asymmetry": 0.54, "isotope": "139La", "quadrupole_coupling_size_MHz": 53.8, "highest_NQR_line_MHz": 11.2}, "Ge": {"Vzz_1e21_V_per_m2": -14.2, "asymmetry": 0.19, "isotope": "73Ge", "quadrupole_coupling_size_MHz": 67.3, "highest_NQR_line_MHz": 11.2}, "Bi": {"Vzz_1e21_V_per_m2": -74.5, "asymmetry": 0.0, "Vzz_axis": "along c", "isotope": "209Bi", "quadrupole_coupling_size_MHz": 760, "highest_NQR_line_MHz": 127}}}, "ground_state": {"method": "r²SCAN+rVV10", "program": "dft", "energy_above_hull_meV_per_atom": 92, "magnetic_order": "none"}, "notes_on_the_results": {"notes": ["By Löwdin's projections, Bi's p orbital along the axis of Vzz holds 1.32 electrons, and the two across it 0.95 each on average. These counts move charge from anions to cations, so they compare only between sites with like neighbours, and to about 0.03 electron. In our tests such counts followed large changes of a gradient, but not always those of about 10%.", "At La and Ge, a coarser mesh of k-points may change the gradient by up to a quarter, or by 0.04 × 10²¹ V/m² where it is small."]}, "run_times": {"this_property": ["r²SCAN+rVV10 single point with electric field gradients, 2 runs (10 atoms, 800 eV cutoff): 47 s (686 k-points) and 2.0 min (1,536 k-points) on 16 vCPUs (Intel Xeon).", "r²SCAN+rVV10 single point (10 atoms, 350 k-points): 53 s on 4 vCPUs (Intel Xeon).", "Together these used 49 vCPU-minutes."]}}